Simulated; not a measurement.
{"formula": "ZnAl2Cl8", "space_group": "C2/m", "property": "orbital make-up of the electronic states", "method": {"name": "r²SCAN+rVV10, with Löwdin's projections of the states", "program": "our DFT code", "known_error": "In our tests on 61 crystals, our DFT code and VASP agreed within 0.05 eV on a centre and 1 point on a share nine times in ten, but another choice of orbitals often changes a share by 10 to 60% of itself, and typically moves a centre by 0.1 eV, or by 0.3 for an early metal's d and 0.7 for a metal's p."}, "notes": ["Our DFT code projects the states on free atoms' orbitals, made orthogonal by Löwdin's method, and our own script averages over energy, so counts and shares are approximate.", "A shell's centre is the mean energy of the middle 80% of its filled states, over all its element's atoms, and its marks are the means around their 10% and 90% points. Its count includes its share of the bonds, so a formally empty shell has one too.", "In our tests against measurement (in arXiv:1505.05245 and arXiv:2007.11150), r²SCAN put the d states of Zn and Cd 1.6 to 3.2 eV too high.", "Energies are from the valence-band top, and states are counted down to −17 eV. A shell may have gaps between its marks, so its centre is a mean and needn't be a level. Weight in a distant band can pull a mark far out, and the centre too.", "The shares of the highest filled and the lowest empty state are means over any states that are degenerate with them. Those within 0.3 eV can differ, since a flatter band nearby can outweigh that state.", "The remaining notes are on the crystal's structure and ground state.", "The gap of a halide in r²SCAN+rVV10 is typically 25 to 35% too narrow, by our tests."], "caution": "Some of these results are doubtful; see the notes after them.", "structure": {"cell": {"a": 12.563, "b": 7.513, "c": 5.877, "beta": 92.57}, "sites": [["Zn", "2a", 0, 0, 0], ["Al", "4i", 0.1762, 0, 0.6272], ["Cl", "4i", 0.1674, 0, 0.2596], ["Cl", "4i", 0.3376, 0, 0.7325], ["Cl", "8j", 0.0858, 0.22, 0.7651]], "relaxed_in": "r²SCAN+rVV10", "starting_structure": "a calculated one from the Alexandria database"}, "values": {"filled_shells": {"Zn 3d": {"electrons_per_atom": 10.0, "centre_eV": -5.19, "lower_mark_eV": -5.4, "upper_mark_eV": -4.1}, "Al 3p": {"electrons_per_atom": 1.5, "centre_eV": null, "lower_mark_eV": null, "upper_mark_eV": -1.7}, "Cl 3p": {"electrons_per_atom": 5.5, "centre_eV": -1.61, "lower_mark_eV": -3.9, "upper_mark_eV": -0.3}}, "shares_within_0.3_eV_of_the_valence_band_top_percent": {"Cl 3p": 98, "Al 3p": 1, "Zn 3d": 1, "the rest": 1}, "shares_within_0.3_eV_of_the_conduction_band_bottom_percent": {"Cl 3p": 21, "Al 3p": 6, "the rest": 73}, "shares_of_the_highest_filled_state_percent": {"Cl 3p": 98, "Zn 3d": 1, "the rest": 1}, "shares_of_the_lowest_empty_state_percent": {"Cl 3p": 18, "Al 3p": 5, "the rest": 76}}, "ground_state": {"method": "r²SCAN+rVV10", "program": "our DFT code", "energy_above_hull_meV_per_atom": 39, "magnetic_order": "none"}, "notes_on_the_results": {"notes": ["Part of Al 3p lies far down, among the s bands, which pull its lower mark down to −14.3 eV, and can pull its centre too, which comes out at −7.51 eV, so neither is given as a value.", "The rest of the states lies in shells that aren't named, such as most elements' outer s, or in no orbital, as between the atoms. At the conduction-band bottom it is so large that the named shells are a poor description. Most metals' empty p shells aren't projected on, so their neighbours' counts and shares take in part of that weight.", "The remaining notes are on the crystal's structure and ground state.", "The crystal's relaxation moved far from the starting structure.", "Another structure of this formula, one built by analogy with a form of MgAl₂Cl₈, in space group C2/c, lies 6 meV per atom below the crystal."]}, "run_times": {"this_property": ["Our DFT code, r²SCAN+rVV10 single point with density of states (11 atoms, 80 k-points, 810-point k-mesh for the density of states): 32 s on 16 vCPUs (Intel Xeon)."]}}